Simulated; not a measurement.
{"formula": "VTe3", "space_group": "P2_1/m", "property": "orbital make-up of the electronic states", "method": {"name": "r²SCAN+rVV10, with Löwdin's projections of the states", "program": "our DFT code", "known_error": "In our tests on 61 crystals, our DFT code and VASP agreed within 0.05 eV on a centre and 1 point on a share nine times in ten, but another choice of orbitals often changes a share by 10 to 60% of itself, and typically moves a centre by 0.1 eV, or by 0.3 for an early metal's d and 0.7 for a metal's p."}, "notes": ["Our DFT code projects the states on free atoms' orbitals, made orthogonal by Löwdin's method, and our own script averages over energy, so counts and shares are approximate.", "A shell's centre is the mean energy of the middle 80% of its filled states, over all its element's atoms, and its marks are the means around their 10% and 90% points. Its count includes its share of the bonds, so a formally empty shell has one too.", "Energies are from the Fermi level, and states are counted down to −17 eV. A shell may have gaps between its marks, so its centre is a mean and needn't be a level. Weight in a distant band can pull a mark far out, and the centre too.", "Densities of states are of both spins, and are converged to about 5%, except beside narrow peaks and in dips. Those at the Fermi level are averaged over about 0.1 eV, so beside a steep edge they take in its tail.", "The rest of the states lies in shells that aren't named, such as most elements' outer s, or in no orbital, as between the atoms. Most metals' empty p shells aren't projected on, so their neighbours' counts and shares take in part of that weight.", "These states are calculated without spin–orbit coupling, which would split Te 5p.", "The remaining notes are on the crystal's structure and ground state.", "A non-collinear magnetic order, of which none was calculated, may be lower.", "r²SCAN+rVV10 can give a metal moments that are too large, or that the real one lacks, and can choose the wrong order."], "caution": "The crystal's structure or ground state is in some doubt; see the notes after the results.", "values": {"filled_shells": {"V 3d": {"electrons_per_atom": 3.9, "centre_eV": -1.47, "lower_mark_eV": -4.3, "upper_mark_eV": -0.3}, "Te 5s": {"electrons_per_atom": 1.9, "centre_eV": -11.29, "lower_mark_eV": -13.1, "upper_mark_eV": -7.5}, "Te 5p": {"electrons_per_atom": 4.2, "centre_eV": -2.97, "lower_mark_eV": -5.6, "upper_mark_eV": -0.9}}, "states_at_the_fermi_level_per_eV_per_atom": 0.44, "mean_states_per_eV_per_atom_in_ranges_from_the_fermi_level": {"−1.5 to 0 eV": 0.86, "−0.3 to 0 eV": 0.51, "0 to 0.3 eV": 0.34, "0 to 1.5 eV": 0.42}, "shares_at_the_fermi_level_percent": {"V 3d": 49, "Te 5p": 48, "Te 5s": 1, "the rest": 2}, "states_at_the_fermi_level_per_eV_per_atom_of_its_element": {"V 3d": 0.86, "Te 5s": 0.009, "Te 5p": 0.28}}, "structure": {"cell": {"a": 6.096, "b": 3.679, "c": 10.143, "beta": 101.05}, "sites": [["V", "2e", 0.2575, 0.25, 0.3341], ["Te", "2e", 0.051, 0.25, 0.7972], ["Te", "2e", 0.6297, 0.25, 0.8517], ["Te", "2e", 0.707, 0.25, 0.4577]], "relaxed_in": "r²SCAN+rVV10", "starting_structure": "a calculated one from the Alexandria database"}, "ground_state": {"method": "r²SCAN+rVV10", "program": "our DFT code", "energy_above_hull_meV_per_atom": 135, "magnetic_order": "antiferromagnetic"}, "notes_on_the_results": {"notes": ["Within 1.5 eV of the Fermi level the density of states, per eV and atom and averaged over about 0.1 eV, is highest (1.20) at −1.25 eV. Within 1.5 eV of the Fermi level it is lowest (0.28) at +0.25 eV.", "The remaining notes are on the crystal's structure and ground state.", "Started from a learned potential's guess instead, DFT relaxes the crystal into another form, with space group P-1 and 28.48 Å³ per atom, which is 17 meV per atom lower.", "Another structure of this formula, one built by analogy with a form of CrTe₃, in space group P2_1/c, lies 78 meV per atom below the crystal.", "In its magnetic order, a distortion shifts atoms by up to 0.01 Å, which is averaged out in the structure that is given."]}, "run_times": {"this_property": ["Our DFT code, r²SCAN+rVV10 single point with density of states (16 atoms, 144 k-points, 847-point k-mesh for the density of states, spin-polarised): 3.5 min on 16 vCPUs (AMD EPYC)."]}}